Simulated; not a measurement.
{"material": "amorphous Ba₀.₆Sc₀.₄O₁.₂ on GaN", "family": "amorphous insulators on GaN and silicon carbide", "design": {"channel": "GaN", "host": "Ba", "guest": "Sc", "share": 0.4, "nitrogen": 0}, "what": "one periodic stack of amorphous Ba₀.₆Sc₀.₄O₁.₂ and GaN(0001), with two interfaces", "formula": "Ba27Ga120Sc18H18N120O63", "method": "Quenched from the melt with the learned potential PET-MAD, and partly relaxed in r²SCAN with the channel's inner planes held. The barriers use this stack's line-up, HSE06 edges for the channel, and dielectric-dependent PBE0 edges for the vibrating glass. The channel is two mirrored halves, whose backs are capped with hydrogen and face each other across a gap.", "check_against_measurements": {"summary": "Barriers for holes were compared with 18 photoemission values from three groups, mostly of simple oxides on GaN. A change of insulator within one group's values was 0.63 eV off, against 1.03 eV for predicting no change, but among the metal oxides alone it was hardly better than predicting no change. Barriers for electrons failed the same check (1.6 eV off, no better than no change), and oxynitrides, the interface's own dipole and the other properties are unchecked.", "properties": {"barrier for holes": {"bar": "missed, with an error in a change of 0.63 eV, where 0.5 was allowed and predicting no change gives 1.03", "least_change_taken_as_resolved": "0.65 eV"}}, "failed": {"barrier for electrons": "an error in a change of 1.63 eV, against a bar of 0.50 and 1.60 for predicting no change"}}, "known_limit": "Against 12 measured cases on GaN and SiC, ten of this method's conduction edges were within about 0.8 eV, as often high as low. MgO's was about 3 eV too low, and that of an oxide of Al and Ti 1.5 eV too high. So a change in the barrier for electrons between insulators was no better than predicting none.", "caveats": ["By our own rule, a cell is partly crystallised if its cations' strongest Bragg peak is over half a perfect crystal's. Glassy ones have 0.15 to 0.4 of it, and some lie between.", "The hybrid's gaps of these glasses can miss those of real films by about 2 eV either way. Silica's is 9.9 eV against a measured 8.9 (Afanas'ev and Stesmans, 2000), and MgO's barriers on GaN are 2.3 eV for holes and 0.1 for electrons, against a measured 1.2 and 2.8 (Supardan and colleagues, 2019)."], "quench_ps": 13.8, "partly_crystallised": false, "strongest_bragg_peak_of_the_cations": 0.26, "barriers_ev": {"electrons": 0.97, "holes": 0.652}, "r2scan_gap_at_one_k_point_ev": 1.691, "largest_force_left_ev_angstrom": 0.354, "structure_from_learned_potential": {"lattice_angstrom": [[9.567, 5.524, 0.0], [-9.567, 5.524, 0.0], [0.0, 0.0, 52.166]], "sites_fractional": [["Ga", 0.9979, 0.4946, 0.5392], ["Ga", 0.1691, 0.8335, 0.5388], ["Ga", 0.0027, 0.0019, 0.5369], ["Ga", 0.1733, 0.3396, 0.5403], ["Ga", 0.3328, 0.6654, 0.5267], ["Ga", 0.335, 0.1651, 0.538], ["Ga", 0.5061, 0.5033, 0.5404], ["Ga", 0.6717, 0.8313, 0.5369], ["Ga", 0.4995, 0.9973, 0.5405], ["Ga", 0.6649, 0.3321, 0.5389], ["Ga", 0.8368, 0.6629, 0.539], ["Ga", 0.8358, 0.1685, 0.5381], ["N", 0.1634, 0.6642, 0.5256], ["N", 0.3361, 0.9971, 0.5259], ["N", 0.1694, 0.1705, 0.5261], ["N", 0.3389, 0.5006, 0.5248], ["N", 0.5035, 0.8334, 0.5252], ["N", 0.5, 0.3345, 0.5263], ["N", 0.6716, 0.6652, 0.5256], ["N", 0.8356, 0.0019, 0.5254], ["N", 0.665, 0.1638, 0.5265], ["N", 0.8335, 0.4967, 0.5257], ["N", 0.0028, 0.8333, 0.5257], ["N", 0.0037, 0.3332, 0.526], ["Ga", 0.1621, 0.6663, 0.4872], ["Ga", 0.334, 0.9997, 0.4886], ["Ga", 0.1672, 0.1674, 0.4886], ["Ga", 0.3341, 0.4955, 0.4872], ["Ga", 0.5042, 0.8376, 0.4871], ["Ga", 0.5004, 0.3337, 0.4888], ["Ga", 0.6672, 0.6655, 0.4885], ["Ga", 0.8343, 0.0011, 0.488], ["Ga", 0.6664, 0.1667, 0.4888], ["Ga", 0.8327, 0.4994, 0.4885], ["Ga", 0.9997, 0.833, 0.4884], ["Ga", 0.0008, 0.3333, 0.4887], ["N", 0.0, 0.5, 0.4758], ["N", 0.1667, 0.8333, 0.4758], ["N", 0.0, 0.0, 0.4758], ["N", 0.1667, 0.3333, 0.4758], ["N", 0.3333, 0.6667, 0.4758], ["N", 0.3333, 0.1667, 0.4758], ["N", 0.5, 0.5, 0.4758], ["N", 0.6667, 0.8333, 0.4758], ["N", 0.5, 0.0, 0.4758], ["N", 0.6667, 0.3333, 0.4758], ["N", 0.8333, 0.6667, 0.4758], ["N", 0.8333, 0.1667, 0.4758], ["Ga", 0.0, 0.5, 0.4383], ["Ga", 0.1667, 0.8333, 0.4383], ["Ga", 0.0, 0.0, 0.4383], ["Ga", 0.1667, 0.3333, 0.4383], ["Ga", 0.3333, 0.6667, 0.4383], ["Ga", 0.3333, 0.1667, 0.4383], ["Ga", 0.5, 0.5, 0.4383], ["Ga", 0.6667, 0.8333, 0.4383], ["Ga", 0.5, 0.0, 0.4383], ["Ga", 0.6667, 0.3333, 0.4383], ["Ga", 0.8333, 0.6667, 0.4383], ["Ga", 0.8333, 0.1667, 0.4383], ["N", 0.1667, 0.6667, 0.426], ["N", 0.3333, 1.0, 0.426], ["N", 0.1667, 0.1667, 0.426], ["N", 0.3333, 0.5, 0.426], ["N", 0.5, 0.8333, 0.426], ["N", 0.5, 0.3333, 0.426], ["N", 0.6667, 0.6667, 0.426], ["N", 0.8333, 1.0, 0.426], ["N", 0.6667, 0.1667, 0.426], ["N", 0.8333, 0.5, 0.426], ["N", 0.0, 0.8333, 0.426], ["N", 1.0, 0.3333, 0.426], ["Ga", 0.1667, 0.6667, 0.3885], ["Ga", 0.3333, 1.0, 0.3885], ["Ga", 0.1667, 0.1667, 0.3885], ["Ga", 0.3333, 0.5, 0.3885], ["Ga", 0.5, 0.8333, 0.3885], ["Ga", 0.5, 0.3333, 0.3885], ["Ga", 0.6667, 0.6667, 0.3885], ["Ga", 0.8333, 1.0, 0.3885], ["Ga", 0.6667, 0.1667, 0.3885], ["Ga", 0.8333, 0.5, 0.3885], ["Ga", 0.0, 0.8333, 0.3885], ["Ga", 1.0, 0.3333, 0.3885], ["N", 0.0, 0.5, 0.3762], ["N", 0.1667, 0.8333, 0.3762], ["N", 0.0, 0.0, 0.3762], ["N", 0.1667, 0.3333, 0.3762], ["N", 0.3333, 0.6667, 0.3762], ["N", 0.3333, 0.1667, 0.3762], ["N", 0.5, 0.5, 0.3762], ["N", 0.6667, 0.8333, 0.3762], ["N", 0.5, 0.0, 0.3762], ["N", 0.6667, 0.3333, 0.3762], ["N", 0.8333, 0.6667, 0.3762], ["N", 0.8333, 0.1667, 0.3762], ["Ga", 0.0, 0.5, 0.3387], ["Ga", 0.1667, 0.8333, 0.3387], ["Ga", 0.0, 0.0, 0.3387], ["Ga", 0.1667, 0.3333, 0.3387], ["Ga", 0.3333, 0.6667, 0.3387], ["Ga", 0.3333, 0.1667, 0.3387], ["Ga", 0.5, 0.5, 0.3387], ["Ga", 0.6667, 0.8333, 0.3387], ["Ga", 0.5, 0.0, 0.3387], ["Ga", 0.6667, 0.3333, 0.3387], ["Ga", 0.8333, 0.6667, 0.3387], ["Ga", 0.8333, 0.1667, 0.3387], ["N", 0.1667, 0.6667, 0.3264], ["N", 0.3333, 1.0, 0.3264], ["N", 0.1667, 0.1667, 0.3264], ["N", 0.3333, 0.5, 0.3264], ["N", 0.5, 0.8333, 0.3264], ["N", 0.5, 0.3333, 0.3264], ["N", 0.6667, 0.6667, 0.3264], ["N", 0.8333, 1.0, 0.3264], ["N", 0.6667, 0.1667, 0.3264], ["N", 0.8333, 0.5, 0.3264], ["N", 0.0, 0.8333, 0.3264], ["N", 1.0, 0.3333, 0.3264], ["H", 0.3333, 1.0, 0.3069], ["H", 0.1667, 0.1667, 0.3069], ["H", 0.3333, 0.5, 0.3069], ["H", 0.5, 0.8333, 0.3069], ["H", 0.6667, 0.6667, 0.3069], ["H", 0.6667, 0.1667, 0.3069], ["H", 0.8333, 0.5, 0.3069], ["H", 0.0, 0.8333, 0.3069], ["H", 1.0, 0.3333, 0.3069], ["Ga", 0.0042, 0.5055, 0.9989], ["Ga", 0.1639, 0.8338, 0.996], ["Ga", 0.9935, 0.9952, 0.997], ["Ga", 0.1673, 0.3322, 0.0083], ["Ga", 0.3388, 0.671, 0.9975], ["Ga", 0.3401, 0.1804, 0.9987], ["Ga", 0.5231, 0.5063, 0.0008], ["Ga", 0.6712, 0.844, 0.9999], ["Ga", 0.5018, 0.0048, 0.0063], ["Ga", 0.6705, 0.3329, 0.0003], ["Ga", 0.8136, 0.6518, 0.0022], ["Ga", 0.8418, 0.172, 0.9996], ["N", 0.173, 0.6722, 0.0108], ["N", 0.3322, 0.0058, 0.0105], ["N", 0.1649, 0.1618, 0.0118], ["N", 0.3423, 0.5003, 0.0101], ["N", 0.4994, 0.8356, 0.0124], ["N", 0.5055, 0.334, 0.0137], ["N", 0.6663, 0.6803, 0.015], ["N", 0.8386, 0.0063, 0.0127], ["N", 0.6729, 0.1666, 0.0134], ["N", 0.8358, 0.498, 0.013], ["N", 0.9924, 0.8262, 0.01], ["N", 0.0048, 0.3408, 0.0136], ["Ga", 0.1675, 0.6678, 0.0486], ["Ga", 0.3309, 0.0001, 0.0495], ["Ga", 0.1658, 0.1628, 0.0501], ["Ga", 0.3373, 0.503, 0.0499], ["Ga", 0.5004, 0.8321, 0.0502], ["Ga", 0.5007, 0.333, 0.0503], ["Ga", 0.6672, 0.6689, 0.0512], ["Ga", 0.8344, 0.0007, 0.0495], ["Ga", 0.669, 0.168, 0.0507], ["Ga", 0.8339, 0.4997, 0.0501], ["Ga", 0.9991, 0.8325, 0.0485], ["Ga", 0.998, 0.3343, 0.0509], ["N", 0.0, 0.5, 0.0621], ["N", 0.1667, 0.8333, 0.0621], ["N", 0.0, 0.0, 0.0621], ["N", 0.1667, 0.3333, 0.0621], ["N", 0.3333, 0.6667, 0.0621], ["N", 0.3333, 0.1667, 0.0621], ["N", 0.5, 0.5, 0.0621], ["N", 0.6667, 0.8333, 0.0621], ["N", 0.5, 0.0, 0.0621], ["N", 0.6667, 0.3333, 0.0621], ["N", 0.8333, 0.6667, 0.0621], ["N", 0.8333, 0.1667, 0.0621], ["Ga", 0.0, 0.5, 0.0996], ["Ga", 0.1667, 0.8333, 0.0996], ["Ga", 0.0, 0.0, 0.0996], ["Ga", 0.1667, 0.3333, 0.0996], ["Ga", 0.3333, 0.6667, 0.0996], ["Ga", 0.3333, 0.1667, 0.0996], ["Ga", 0.5, 0.5, 0.0996], ["Ga", 0.6667, 0.8333, 0.0996], ["Ga", 0.5, 0.0, 0.0996], ["Ga", 0.6667, 0.3333, 0.0996], ["Ga", 0.8333, 0.6667, 0.0996], ["Ga", 0.8333, 0.1667, 0.0996], ["N", 0.1667, 0.6667, 0.1118], ["N", 0.3333, 1.0, 0.1118], ["N", 0.1667, 0.1667, 0.1118], ["N", 0.3333, 0.5, 0.1118], ["N", 0.5, 0.8333, 0.1118], ["N", 0.5, 0.3333, 0.1118], ["N", 0.6667, 0.6667, 0.1118], ["N", 0.8333, 1.0, 0.1118], ["N", 0.6667, 0.1667, 0.1118], ["N", 0.8333, 0.5, 0.1118], ["N", 0.0, 0.8333, 0.1118], ["N", 1.0, 0.3333, 0.1118], ["Ga", 0.1667, 0.6667, 0.1494], ["Ga", 0.3333, 1.0, 0.1494], ["Ga", 0.1667, 0.1667, 0.1494], ["Ga", 0.3333, 0.5, 0.1494], ["Ga", 0.5, 0.8333, 0.1494], ["Ga", 0.5, 0.3333, 0.1494], ["Ga", 0.6667, 0.6667, 0.1494], ["Ga", 0.8333, 1.0, 0.1494], ["Ga", 0.6667, 0.1667, 0.1494], ["Ga", 0.8333, 0.5, 0.1494], ["Ga", 0.0, 0.8333, 0.1494], ["Ga", 1.0, 0.3333, 0.1494], ["N", 0.0, 0.5, 0.1616], ["N", 0.1667, 0.8333, 0.1616], ["N", 0.0, 0.0, 0.1616], ["N", 0.1667, 0.3333, 0.1616], ["N", 0.3333, 0.6667, 0.1616], ["N", 0.3333, 0.1667, 0.1616], ["N", 0.5, 0.5, 0.1616], ["N", 0.6667, 0.8333, 0.1616], ["N", 0.5, 0.0, 0.1616], ["N", 0.6667, 0.3333, 0.1616], ["N", 0.8333, 0.6667, 0.1616], ["N", 0.8333, 0.1667, 0.1616], ["Ga", 0.0, 0.5, 0.1991], ["Ga", 0.1667, 0.8333, 0.1991], ["Ga", 0.0, 0.0, 0.1991], ["Ga", 0.1667, 0.3333, 0.1991], ["Ga", 0.3333, 0.6667, 0.1991], ["Ga", 0.3333, 0.1667, 0.1991], ["Ga", 0.5, 0.5, 0.1991], ["Ga", 0.6667, 0.8333, 0.1991], ["Ga", 0.5, 0.0, 0.1991], ["Ga", 0.6667, 0.3333, 0.1991], ["Ga", 0.8333, 0.6667, 0.1991], ["Ga", 0.8333, 0.1667, 0.1991], ["N", 0.1667, 0.6667, 0.2114], ["N", 0.3333, 1.0, 0.2114], ["N", 0.1667, 0.1667, 0.2114], ["N", 0.3333, 0.5, 0.2114], ["N", 0.5, 0.8333, 0.2114], ["N", 0.5, 0.3333, 0.2114], ["N", 0.6667, 0.6667, 0.2114], ["N", 0.8333, 1.0, 0.2114], ["N", 0.6667, 0.1667, 0.2114], ["N", 0.8333, 0.5, 0.2114], ["N", 0.0, 0.8333, 0.2114], ["N", 1.0, 0.3333, 0.2114], ["H", 0.3333, 1.0, 0.231], ["H", 0.1667, 0.1667, 0.231], ["H", 0.3333, 0.5, 0.231], ["H", 0.5, 0.8333, 0.231], ["H", 0.6667, 0.6667, 0.231], ["H", 0.6667, 0.1667, 0.231], ["H", 0.8333, 0.5, 0.231], ["H", 0.0, 0.8333, 0.231], ["H", 1.0, 0.3333, 0.231], ["Ba", 0.5472, 0.6583, 0.6995], ["Sc", 0.7074, 0.2034, 0.6565], ["O", 0.943, 0.1818, 0.8118], ["O", 0.6598, 0.3304, 0.5742], ["O", 0.6633, 0.5386, 0.9754], ["Ba", 0.9313, 0.9752, 0.7382], ["O", 0.7412, 0.1417, 0.9224], ["O", 0.932, 0.9373, 0.8356], ["O", 0.5916, 0.089, 0.873], ["Ba", 0.4739, 0.3309, 0.6029], ["O", 0.7444, 0.8749, 0.9171], ["O", 0.2965, 0.6124, 0.7652], ["O", 0.5073, 0.5235, 0.5749], ["Sc", 0.5468, 0.047, 0.9092], ["Sc", 0.1129, 0.5853, 0.7767], ["O", 0.6758, 0.912, 0.7269], ["O", 0.5012, 0.9594, 0.5749], ["O", 0.0015, 0.4537, 0.7493], ["O", 0.3516, 0.0925, 0.8077], ["Sc", 0.5428, 0.7659, 0.9367], ["O", 0.2472, 0.5002, 0.9044], ["O", 0.7493, 0.8145, 0.6673], ["O", 0.5514, 0.8451, 0.621], ["Ba", 0.107, 0.5193, 0.6501], ["O", 0.8962, 0.473, 0.6229], ["O", 0.6619, 0.2766, 0.9671], ["O", 0.6163, 0.2599, 0.7586], ["O", 0.3248, 0.1405, 0.5727], ["Sc", 0.0352, 0.3576, 0.8321], ["Ba", 0.2736, 0.415, 0.9461], ["Ba", 0.1951, 0.717, 0.7176], ["Ba", 0.7941, 0.5721, 0.6602], ["O", 0.1676, 0.851, 0.9615], ["Ba", 0.1749, 0.6691, 0.9305], ["Sc", 0.2446, 0.4383, 0.7406], ["Ba", 0.1604, 0.1329, 0.8259], ["O", 0.6022, 0.3062, 0.6571], ["O", 0.1989, 0.3792, 0.5741], ["Ba", 0.5041, 0.2678, 0.7031], ["O", 0.6272, 0.9888, 0.794], ["Ba", 0.4763, 0.9573, 0.8337], ["O", 0.8332, 0.1737, 0.574], ["Ba", 0.3882, 0.6597, 0.5864], ["O", 0.4248, 0.4522, 0.7451], ["O", 0.9229, 0.2893, 0.8636], ["Ba", 0.9251, 0.7402, 0.8039], ["O", 0.1693, 0.8254, 0.5744], ["Ba", 0.1956, 0.0494, 0.9338], ["O", 0.0376, 0.5147, 0.8122], ["Ba", 0.7537, 0.3511, 0.8801], ["Ba", 0.8031, 0.0038, 0.8745], ["O", 0.6839, 0.838, 0.5722], ["O", 0.4148, 0.9708, 0.7186], ["O", 0.9859, 0.4901, 0.5743], ["O", 0.7079, 0.5856, 0.7818], ["Ba", 0.4935, 0.352, 0.7833], ["Ba", 0.0147, 0.9661, 0.6525], ["Sc", 0.8585, 0.0523, 0.9398], ["Ba", 0.3983, 0.9497, 0.6239], ["O", 0.7328, 0.44, 0.9245], ["O", 0.2012, 0.3779, 0.8519], ["Ba", 0.7929, 0.6915, 0.9371], ["Ba", 0.0401, 0.2185, 0.6047], ["O", 0.9852, 0.9981, 0.9621], ["O", 0.8441, 0.9047, 0.7814], ["Sc", 0.841, 0.8254, 0.5911], ["O", 0.3625, 0.6658, 0.9629], ["O", 0.005, 0.5886, 0.6845], ["O", 0.3609, 0.2485, 0.9653], ["Sc", 0.7083, 0.9397, 0.6472], ["O", 0.7103, 0.2176, 0.7011], ["O", 0.0958, 0.7483, 0.7662], ["O", 0.5758, 0.9952, 0.6669], ["O", 0.6931, 0.1526, 0.6183], ["O", 0.8866, 0.2036, 0.9659], ["Sc", 0.7926, 0.9676, 0.8134], ["O", 0.9699, 0.4246, 0.9114], ["Sc", 0.8449, 0.3392, 0.9426], ["O", 0.1985, 0.6972, 0.619], ["Sc", 0.8083, 0.3311, 0.5934], ["O", 0.0767, 0.2307, 0.7383], ["Ba", 0.4365, 0.593, 0.8751], ["O", 0.5229, 0.5813, 0.9268], ["O", 0.9949, 0.5004, 0.9644], ["Ba", 0.4186, 0.9951, 0.7684], ["Sc", 0.0686, 0.3411, 0.8921], ["O", 0.256, 0.524, 0.7064], ["O", 0.6306, 0.8479, 0.84], ["O", 0.9894, 0.8132, 0.616], ["Ba", 0.573, 0.7238, 0.77], ["Ba", 0.8201, 0.2084, 0.7697], ["O", 0.6807, 0.8657, 0.9654], ["Sc", 0.6771, 0.9944, 0.5925], ["O", 0.445, 0.8387, 0.914], ["Ba", 0.9729, 0.3199, 0.7029], ["O", 0.8366, 0.9669, 0.6169], ["Sc", 0.5965, 0.0123, 0.7057], ["O", 0.0332, 0.1729, 0.9142], ["O", 0.857, 0.6717, 0.5741], ["O", 0.2086, 0.1086, 0.6221], ["O", 0.4609, 0.1633, 0.9202], ["Ba", 0.8005, 0.5151, 0.7411], ["O", 0.6686, 0.5292, 0.7033], ["Sc", 0.1615, 0.9917, 0.5905], ["Sc", 0.5573, 0.3277, 0.9437], ["Sc", 0.0224, 0.6586, 0.5974], ["O", 0.88, 0.1678, 0.6602], ["O", 0.0017, 0.9957, 0.5731]]}, "structure_after_r2scan": {"lattice_angstrom": [[9.567, 5.524, 0.0], [-9.567, 5.524, 0.0], [0.0, 0.0, 52.166]], "sites_fractional": [["Ga", 0.9936, 0.4908, 0.5387], ["Ga", 0.1663, 0.8316, 0.5387], ["Ga", 0.9989, 0.9987, 0.5371], ["Ga", 0.1682, 0.3336, 0.5411], ["Ga", 0.3313, 0.6643, 0.5272], ["Ga", 0.3312, 0.1612, 0.5384], ["Ga", 0.5037, 0.5001, 0.5405], ["Ga", 0.6683, 0.8287, 0.5365], ["Ga", 0.4973, 0.9948, 0.5399], ["Ga", 0.6624, 0.3295, 0.5387], ["Ga", 0.8336, 0.6605, 0.5381], ["Ga", 0.8329, 0.1651, 0.5386], ["N", 0.161, 0.6619, 0.5256], ["N", 0.3336, 0.9949, 0.5257], ["N", 0.1664, 0.1669, 0.5262], ["N", 0.3347, 0.4974, 0.5255], ["N", 0.5015, 0.8317, 0.5246], ["N", 0.4967, 0.331, 0.5263], ["N", 0.6679, 0.6624, 0.5253], ["N", 0.8329, 0.9996, 0.5253], ["N", 0.6635, 0.1618, 0.5263], ["N", 0.8304, 0.494, 0.5253], ["N", 0.0003, 0.8314, 0.5255], ["N", 0.001, 0.3298, 0.5261], ["Ga", 0.1618, 0.6662, 0.4874], ["Ga", 0.3338, 0.9997, 0.4886], ["Ga", 0.1668, 0.167, 0.4889], ["Ga", 0.3336, 0.4951, 0.4877], ["Ga", 0.5037, 0.8371, 0.4871], ["Ga", 0.4998, 0.333, 0.489], ["Ga", 0.6668, 0.6652, 0.4884], ["Ga", 0.8341, 0.0011, 0.4882], ["Ga", 0.6665, 0.1665, 0.489], ["Ga", 0.8322, 0.499, 0.4884], ["Ga", 0.9995, 0.8331, 0.4884], ["Ga", 0.0004, 0.3325, 0.4889], ["N", 0.0, 0.5, 0.4758], ["N", 0.1667, 0.8333, 0.4758], ["N", 0.0, 0.0, 0.4758], ["N", 0.1667, 0.3333, 0.4758], ["N", 0.3333, 0.6667, 0.4758], ["N", 0.3333, 0.1667, 0.4758], ["N", 0.5, 0.5, 0.4758], ["N", 0.6667, 0.8333, 0.4758], ["N", 0.5, 0.0, 0.4758], ["N", 0.6667, 0.3333, 0.4758], ["N", 0.8333, 0.6667, 0.4758], ["N", 0.8333, 0.1667, 0.4758], ["Ga", 0.0, 0.5, 0.4383], ["Ga", 0.1667, 0.8333, 0.4383], ["Ga", 0.0, 0.0, 0.4383], ["Ga", 0.1667, 0.3333, 0.4383], ["Ga", 0.3333, 0.6667, 0.4383], ["Ga", 0.3333, 0.1667, 0.4383], ["Ga", 0.5, 0.5, 0.4383], ["Ga", 0.6667, 0.8333, 0.4383], ["Ga", 0.5, 0.0, 0.4383], ["Ga", 0.6667, 0.3333, 0.4383], ["Ga", 0.8333, 0.6667, 0.4383], ["Ga", 0.8333, 0.1667, 0.4383], ["N", 0.1667, 0.6667, 0.426], ["N", 0.3333, 1.0, 0.426], ["N", 0.1667, 0.1667, 0.426], ["N", 0.3333, 0.5, 0.426], ["N", 0.5, 0.8333, 0.426], ["N", 0.5, 0.3333, 0.426], ["N", 0.6667, 0.6667, 0.426], ["N", 0.8333, 1.0, 0.426], ["N", 0.6667, 0.1667, 0.426], ["N", 0.8333, 0.5, 0.426], ["N", 0.0, 0.8333, 0.426], ["N", 1.0, 0.3333, 0.426], ["Ga", 0.1667, 0.6667, 0.3885], ["Ga", 0.3333, 1.0, 0.3885], ["Ga", 0.1667, 0.1667, 0.3885], ["Ga", 0.3333, 0.5, 0.3885], ["Ga", 0.5, 0.8333, 0.3885], ["Ga", 0.5, 0.3333, 0.3885], ["Ga", 0.6667, 0.6667, 0.3885], ["Ga", 0.8333, 1.0, 0.3885], ["Ga", 0.6667, 0.1667, 0.3885], ["Ga", 0.8333, 0.5, 0.3885], ["Ga", 0.0, 0.8333, 0.3885], ["Ga", 1.0, 0.3333, 0.3885], ["N", 0.0, 0.5, 0.3762], ["N", 0.1667, 0.8333, 0.3762], ["N", 0.0, 0.0, 0.3762], ["N", 0.1667, 0.3333, 0.3762], ["N", 0.3333, 0.6667, 0.3762], ["N", 0.3333, 0.1667, 0.3762], ["N", 0.5, 0.5, 0.3762], ["N", 0.6667, 0.8333, 0.3762], ["N", 0.5, 0.0, 0.3762], ["N", 0.6667, 0.3333, 0.3762], ["N", 0.8333, 0.6667, 0.3762], ["N", 0.8333, 0.1667, 0.3762], ["Ga", 0.0, 0.5, 0.3387], ["Ga", 0.1667, 0.8333, 0.3387], ["Ga", 0.0, 0.0, 0.3387], ["Ga", 0.1667, 0.3333, 0.3387], ["Ga", 0.3333, 0.6667, 0.3387], ["Ga", 0.3333, 0.1667, 0.3387], ["Ga", 0.5, 0.5, 0.3387], ["Ga", 0.6667, 0.8333, 0.3387], ["Ga", 0.5, 0.0, 0.3387], ["Ga", 0.6667, 0.3333, 0.3387], ["Ga", 0.8333, 0.6667, 0.3387], ["Ga", 0.8333, 0.1667, 0.3387], ["N", 0.1667, 0.6667, 0.3264], ["N", 0.3333, 1.0, 0.3264], ["N", 0.1667, 0.1667, 0.3264], ["N", 0.3333, 0.5, 0.3264], ["N", 0.5, 0.8333, 0.3264], ["N", 0.5, 0.3333, 0.3264], ["N", 0.6667, 0.6667, 0.3264], ["N", 0.8333, 1.0, 0.3264], ["N", 0.6667, 0.1667, 0.3264], ["N", 0.8333, 0.5, 0.3264], ["N", 0.0, 0.8333, 0.3264], ["N", 1.0, 0.3333, 0.3264], ["H", 0.3333, 1.0, 0.3069], ["H", 0.1667, 0.1667, 0.3069], ["H", 0.3333, 0.5, 0.3069], ["H", 0.5, 0.8333, 0.3069], ["H", 0.6667, 0.6667, 0.3069], ["H", 0.6667, 0.1667, 0.3069], ["H", 0.8333, 0.5, 0.3069], ["H", 0.0, 0.8333, 0.3069], ["H", 1.0, 0.3333, 0.3069], ["Ga", 0.0012, 0.5054, 0.9989], ["Ga", 0.1613, 0.8341, 0.9958], ["Ga", 0.9898, 0.9942, 0.9972], ["Ga", 0.1673, 0.3325, 0.0076], ["Ga", 0.3357, 0.6696, 0.9973], ["Ga", 0.3386, 0.1831, 0.9983], ["Ga", 0.5223, 0.508, 0.0001], ["Ga", 0.668, 0.8446, 0.9999], ["Ga", 0.5003, 0.0057, 0.0053], ["Ga", 0.6676, 0.3342, 0.9994], ["Ga", 0.8131, 0.6516, 0.0023], ["Ga", 0.8389, 0.172, 0.9997], ["N", 0.1709, 0.6725, 0.0107], ["N", 0.3308, 0.0071, 0.01], ["N", 0.1621, 0.161, 0.0118], ["N", 0.3416, 0.5014, 0.0103], ["N", 0.496, 0.8357, 0.0122], ["N", 0.504, 0.3359, 0.0135], ["N", 0.6652, 0.6815, 0.0148], ["N", 0.8356, 0.0062, 0.0127], ["N", 0.6706, 0.1678, 0.0131], ["N", 0.8335, 0.4968, 0.0133], ["N", 0.991, 0.8264, 0.0102], ["N", 0.0042, 0.3407, 0.0132], ["Ga", 0.1672, 0.6679, 0.0484], ["Ga", 0.3309, 0.0004, 0.0491], ["Ga", 0.1655, 0.1629, 0.0499], ["Ga", 0.3374, 0.5031, 0.0496], ["Ga", 0.4999, 0.8324, 0.0499], ["Ga", 0.5008, 0.3334, 0.05], ["Ga", 0.6668, 0.6689, 0.0509], ["Ga", 0.8339, 0.0005, 0.0494], ["Ga", 0.6686, 0.1682, 0.0503], ["Ga", 0.8334, 0.4992, 0.05], ["Ga", 0.9987, 0.8323, 0.0484], ["Ga", 0.9982, 0.3344, 0.0505], ["N", 0.0, 0.5, 0.0621], ["N", 0.1667, 0.8333, 0.0621], ["N", 0.0, 0.0, 0.0621], ["N", 0.1667, 0.3333, 0.0621], ["N", 0.3333, 0.6667, 0.0621], ["N", 0.3333, 0.1667, 0.0621], ["N", 0.5, 0.5, 0.0621], ["N", 0.6667, 0.8333, 0.0621], ["N", 0.5, 0.0, 0.0621], ["N", 0.6667, 0.3333, 0.0621], ["N", 0.8333, 0.6667, 0.0621], ["N", 0.8333, 0.1667, 0.0621], ["Ga", 0.0, 0.5, 0.0996], ["Ga", 0.1667, 0.8333, 0.0996], ["Ga", 0.0, 0.0, 0.0996], ["Ga", 0.1667, 0.3333, 0.0996], ["Ga", 0.3333, 0.6667, 0.0996], ["Ga", 0.3333, 0.1667, 0.0996], ["Ga", 0.5, 0.5, 0.0996], ["Ga", 0.6667, 0.8333, 0.0996], ["Ga", 0.5, 0.0, 0.0996], ["Ga", 0.6667, 0.3333, 0.0996], ["Ga", 0.8333, 0.6667, 0.0996], ["Ga", 0.8333, 0.1667, 0.0996], ["N", 0.1667, 0.6667, 0.1118], ["N", 0.3333, 1.0, 0.1118], ["N", 0.1667, 0.1667, 0.1118], ["N", 0.3333, 0.5, 0.1118], ["N", 0.5, 0.8333, 0.1118], ["N", 0.5, 0.3333, 0.1118], ["N", 0.6667, 0.6667, 0.1118], ["N", 0.8333, 1.0, 0.1118], ["N", 0.6667, 0.1667, 0.1118], ["N", 0.8333, 0.5, 0.1118], ["N", 0.0, 0.8333, 0.1118], ["N", 1.0, 0.3333, 0.1118], ["Ga", 0.1667, 0.6667, 0.1494], ["Ga", 0.3333, 1.0, 0.1494], ["Ga", 0.1667, 0.1667, 0.1494], ["Ga", 0.3333, 0.5, 0.1494], ["Ga", 0.5, 0.8333, 0.1494], ["Ga", 0.5, 0.3333, 0.1494], ["Ga", 0.6667, 0.6667, 0.1494], ["Ga", 0.8333, 1.0, 0.1494], ["Ga", 0.6667, 0.1667, 0.1494], ["Ga", 0.8333, 0.5, 0.1494], ["Ga", 0.0, 0.8333, 0.1494], ["Ga", 1.0, 0.3333, 0.1494], ["N", 0.0, 0.5, 0.1616], ["N", 0.1667, 0.8333, 0.1616], ["N", 0.0, 0.0, 0.1616], ["N", 0.1667, 0.3333, 0.1616], ["N", 0.3333, 0.6667, 0.1616], ["N", 0.3333, 0.1667, 0.1616], ["N", 0.5, 0.5, 0.1616], ["N", 0.6667, 0.8333, 0.1616], ["N", 0.5, 0.0, 0.1616], ["N", 0.6667, 0.3333, 0.1616], ["N", 0.8333, 0.6667, 0.1616], ["N", 0.8333, 0.1667, 0.1616], ["Ga", 0.0, 0.5, 0.1991], ["Ga", 0.1667, 0.8333, 0.1991], ["Ga", 0.0, 0.0, 0.1991], ["Ga", 0.1667, 0.3333, 0.1991], ["Ga", 0.3333, 0.6667, 0.1991], ["Ga", 0.3333, 0.1667, 0.1991], ["Ga", 0.5, 0.5, 0.1991], ["Ga", 0.6667, 0.8333, 0.1991], ["Ga", 0.5, 0.0, 0.1991], ["Ga", 0.6667, 0.3333, 0.1991], ["Ga", 0.8333, 0.6667, 0.1991], ["Ga", 0.8333, 0.1667, 0.1991], ["N", 0.1667, 0.6667, 0.2114], ["N", 0.3333, 1.0, 0.2114], ["N", 0.1667, 0.1667, 0.2114], ["N", 0.3333, 0.5, 0.2114], ["N", 0.5, 0.8333, 0.2114], ["N", 0.5, 0.3333, 0.2114], ["N", 0.6667, 0.6667, 0.2114], ["N", 0.8333, 1.0, 0.2114], ["N", 0.6667, 0.1667, 0.2114], ["N", 0.8333, 0.5, 0.2114], ["N", 0.0, 0.8333, 0.2114], ["N", 1.0, 0.3333, 0.2114], ["H", 0.3333, 1.0, 0.231], ["H", 0.1667, 0.1667, 0.231], ["H", 0.3333, 0.5, 0.231], ["H", 0.5, 0.8333, 0.231], ["H", 0.6667, 0.6667, 0.231], ["H", 0.6667, 0.1667, 0.231], ["H", 0.8333, 0.5, 0.231], ["H", 0.0, 0.8333, 0.231], ["H", 1.0, 0.3333, 0.231], ["Ba", 0.491, 0.6288, 0.7006], ["Sc", 0.6743, 0.1731, 0.6561], ["O", 0.8836, 0.177, 0.8092], ["O", 0.6517, 0.3211, 0.5737], ["O", 0.6698, 0.5414, 0.9758], ["Ba", 0.8768, 0.9471, 0.7393], ["O", 0.736, 0.1479, 0.9206], ["O", 0.8704, 0.934, 0.8359], ["O", 0.5681, 0.0935, 0.8744], ["Ba", 0.4631, 0.3172, 0.603], ["O", 0.7317, 0.8662, 0.9174], ["O", 0.2351, 0.6467, 0.7642], ["O", 0.5004, 0.5135, 0.575], ["Sc", 0.5337, 0.0582, 0.9115], ["Sc", 0.0472, 0.5939, 0.7772], ["O", 0.6211, 0.8803, 0.727], ["O", 0.4938, 0.9513, 0.5739], ["O", 0.962, 0.4537, 0.7497], ["O", 0.2987, 0.081, 0.8059], ["Sc", 0.5362, 0.7573, 0.9369], ["O", 0.2374, 0.4764, 0.8965], ["O", 0.707, 0.7769, 0.6675], ["O", 0.5373, 0.8317, 0.6195], ["Ba", 0.0808, 0.549, 0.6535], ["O", 0.8794, 0.4723, 0.6221], ["O", 0.6469, 0.2794, 0.966], ["O", 0.5515, 0.2533, 0.7557], ["O", 0.3137, 0.1299, 0.5729], ["Sc", 0.9954, 0.3545, 0.8279], ["Ba", 0.2616, 0.4123, 0.9427], ["Ba", 0.1338, 0.7249, 0.7176], ["Ba", 0.7424, 0.5563, 0.6592], ["O", 0.1592, 0.8497, 0.9613], ["Ba", 0.1715, 0.6719, 0.9314], ["Sc", 0.168, 0.4502, 0.7419], ["Ba", 0.0956, 0.1166, 0.8178], ["O", 0.5769, 0.2832, 0.6561], ["O", 0.1857, 0.3599, 0.5754], ["Ba", 0.4712, 0.2374, 0.7011], ["O", 0.5785, 0.997, 0.794], ["Ba", 0.4371, 0.9814, 0.8338], ["O", 0.8257, 0.1653, 0.5743], ["Ba", 0.3719, 0.6397, 0.5876], ["O", 0.3576, 0.4796, 0.746], ["O", 0.9202, 0.2871, 0.8633], ["Ba", 0.8439, 0.7226, 0.8058], ["O", 0.1595, 0.8206, 0.5739], ["Ba", 0.1903, 0.0553, 0.9345], ["O", 0.9691, 0.5056, 0.8119], ["Ba", 0.7473, 0.3537, 0.8811], ["Ba", 0.7497, 0.9863, 0.8747], ["O", 0.6769, 0.8314, 0.5714], ["O", 0.3723, 0.9606, 0.7166], ["O", 0.9736, 0.4806, 0.5735], ["O", 0.625, 0.567, 0.7847], ["Ba", 0.413, 0.3403, 0.7796], ["Ba", 0.0019, 0.9191, 0.6543], ["Sc", 0.8444, 0.0477, 0.9402], ["Ba", 0.3804, 0.9369, 0.6204], ["O", 0.7332, 0.4481, 0.9244], ["O", 0.1895, 0.3864, 0.8308], ["Ba", 0.8021, 0.7009, 0.9381], ["Ba", 0.0262, 0.2031, 0.6079], ["O", 0.9711, 0.9904, 0.9624], ["O", 0.7855, 0.8958, 0.7822], ["Sc", 0.8298, 0.8161, 0.5907], ["O", 0.3504, 0.6588, 0.9625], ["O", 0.9955, 0.6875, 0.6774], ["O", 0.3513, 0.2559, 0.9657], ["Sc", 0.6871, 0.9147, 0.6475], ["O", 0.6762, 0.1845, 0.7005], ["O", 0.99, 0.729, 0.7647], ["O", 0.5419, 0.966, 0.6657], ["O", 0.677, 0.1424, 0.6176], ["O", 0.8708, 0.2002, 0.9657], ["Sc", 0.7323, 0.9653, 0.8127], ["O", 0.9676, 0.4276, 0.9132], ["Sc", 0.8307, 0.3399, 0.9435], ["O", 0.1873, 0.6818, 0.6166], ["Sc", 0.7983, 0.3219, 0.5937], ["O", 0.02, 0.2208, 0.7407], ["Ba", 0.3806, 0.576, 0.8566], ["O", 0.5214, 0.561, 0.934], ["O", 0.9855, 0.5019, 0.9646], ["Ba", 0.3765, 0.9926, 0.7668], ["Sc", 0.0403, 0.3255, 0.8945], ["O", 0.1762, 0.516, 0.706], ["O", 0.5627, 0.8321, 0.8384], ["O", 0.9816, 0.8052, 0.6139], ["Ba", 0.5028, 0.719, 0.771], ["Ba", 0.7748, 0.2055, 0.7668], ["O", 0.6687, 0.8682, 0.9655], ["Sc", 0.6667, 0.9837, 0.5927], ["O", 0.4421, 0.8509, 0.918], ["Ba", 0.9347, 0.2744, 0.7003], ["O", 0.8206, 0.9489, 0.6174], ["Sc", 0.55, 0.9808, 0.7043], ["O", 0.0209, 0.1654, 0.9166], ["O", 0.8467, 0.6637, 0.573], ["O", 0.1924, 0.0929, 0.6236], ["O", 0.4558, 0.185, 0.9203], ["Ba", 0.7399, 0.5087, 0.7437], ["O", 0.6159, 0.5005, 0.7038], ["Sc", 0.1473, 0.9824, 0.5912], ["Sc", 0.5523, 0.3563, 0.9431], ["Sc", 0.0083, 0.6474, 0.5962], ["O", 0.8433, 0.134, 0.6601], ["O", 0.9909, 0.9887, 0.573]]}, "definitions": "The barrier for holes is the channel's valence edge less the insulator's, and that for electrons is the insulator's conduction edge less the channel's. By our own rule, the glass's valence edge passes over one filled level for every 20 anions, which in oxides usually puts it 0.2 to 0.7 eV under the highest, and with nitrogen can put it further. Its conduction edge passes over up to as many empty levels that are spread over fewer than ten atoms.", "run_times": ["r²SCAN and HSE06 on the channel's crystal (4 atoms): 11 s on 16 vCPUs (Intel Xeon).", "melt, quench and vibrations of the glass with PET-MAD, 6 runs (99 atoms): 2,919 to 3,101 s each on 4 vCPUs (AMD EPYC).", "r²SCAN relaxation of the glass in the DFT code, 6 runs (99 atoms): 276 to 1,023 s each on 16 vCPUs (AMD EPYC, Intel Xeon).", "levels of the glass in the DFT code, once with HSE06 and twice with dielectric-dependent PBE0, 6 runs (99 atoms): 337 to 772 s each on 16 vCPUs (AMD EPYC, Intel Xeon).", "melt and quench of the insulator on the channel with PET-MAD, 10 runs (276 atoms): 1,122 to 2,822 s each on 16 vCPUs (AMD EPYC).", "r²SCAN relaxation of the stack in the DFT code, 10 runs (366 atoms): 577 to 1,699 s each on 16 vCPUs (AMD EPYC, Intel Xeon)."]}